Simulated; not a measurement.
{"formula": "Ag6Mo10O33", "space_group": "P-1", "property": "relaxed structure and ground state", "method": {"name": "HSEsol", "program": "dft", "in_general": "The crystal is relaxed with density functional theory in a plane-wave PAW code, using HSEsol, a hybrid of PBEsol with a quarter of exact exchange at short range, with spin. DFT starts from a learned potential's guess (PET-MAD or PET-OMat) where that lies near the starting structure, and from the starting structure too where the guess goes far. A few collinear magnetic orders are tried wherever a moment survives, and the relaxation keeps the starting symmetry unless such an order lowers it. All this is at 0 K, for perfectly ordered crystals, without zero-point energy, spin–orbit coupling, a Hubbard U or long-range dispersion forces. Here r²SCAN relaxes each crystal first and searches its magnetic orders. HSEsol then relaxes it again on a coarser k-mesh, and its energy is corrected to the usual mesh by the change that r²SCAN shows between the two. In HSE06, where we tested it, that leaves an error of about 2 meV per atom in an insulator, and up to 20 in a metal. Where both functionals give a crystal no moments and a gap of over 0.15 eV, and r²SCAN shows that the coarser mesh displaces its structure, that is corrected in the same way.", "caveats": ["HSEsol keeps HSE06's screening length, which HSE06's authors chose partly by its agreement with 13 solids' measured band gaps, and this crystal may have been among them."]}, "values": {"volume_Å3_per_atom": 13.5, "density_g_per_cm3": 5.36, "formation_energy_eV_per_atom": -1.594, "band_gap_eV": 3.27, "least_direct_gap_eV": 3.37, "magnetic_order": "none"}, "structure": {"cell": {"a": 7.45, "b": 8.562, "c": 11.297, "alpha": 77.78, "beta": 76.2, "gamma": 72.97}, "sites": [["Ag", "2i", 0.206, 0.4275, 0.1798], ["Ag", "2i", 0.3502, 0.0039, 0.2474], ["Ag", "2i", 0.516, 0.4108, 0.7321], ["Mo", "2i", 0.0663, 0.7755, 0.5259], ["Mo", "2i", 0.1535, 0.1975, 0.9526], ["Mo", "2i", 0.1805, 0.0003, 0.6837], ["Mo", "2i", 0.2864, 0.8067, 0.9925], ["Mo", "2i", 0.4344, 0.2198, 0.4763], ["O", "1a", 0, 0, 0], ["O", "2i", 0.0336, 0.0033, 0.3771], ["O", "2i", 0.0245, 0.6432, 0.6571], ["O", "2i", 0.1041, 0.1652, 0.7612], ["O", "2i", 0.105, 0.6781, 0.0403], ["O", "2i", 0.1839, 0.1932, 0.0986], ["O", "2i", 0.1851, 0.6566, 0.4165], ["O", "2i", 0.19, 0.1683, 0.5059], ["O", "2i", 0.2087, 0.8362, 0.7995], ["O", "2i", 0.2624, 0.3431, 0.866], ["O", "2i", 0.2912, 0.831, 0.5452], ["O", "2i", 0.319, 0.8115, 0.1367], ["O", "2i", 0.3495, 0.0063, 0.9125], ["O", "2i", 0.3926, 0.3512, 0.5771], ["O", "2i", 0.4045, 0.3428, 0.3382], ["O", "2i", 0.4467, 0.0038, 0.6201], ["O", "2i", 0.4842, 0.6684, 0.9341]], "relaxed_in": "HSEsol", "starting_structure": "a calculated one from the Materials Project", "before_relaxation": {"space_group": "P-1", "cell": {"a": 7.667, "b": 8.442, "c": 11.47, "alpha": 82.43, "beta": 77.37, "gamma": 73.87}, "sites": [["Ag", "2i", 0.1618, 0.478, 0.2111], ["Ag", "2i", 0.3465, 0.0054, 0.2482], ["Ag", "2i", 0.4448, 0.4763, 0.7622], ["Mo", "2i", 0.0717, 0.7691, 0.51], ["Mo", "2i", 0.144, 0.1979, 0.9696], ["Mo", "2i", 0.1835, 0.0003, 0.6818], ["Mo", "2i", 0.2967, 0.7968, 0.9849], ["Mo", "2i", 0.4312, 0.2256, 0.4888], ["O", "1a", 0, 0, 0], ["O", "2i", 0.0312, 0.0079, 0.3786], ["O", "2i", 0.0375, 0.6272, 0.6323], ["O", "2i", 0.0976, 0.1676, 0.7729], ["O", "2i", 0.1128, 0.6703, 0.0242], ["O", "2i", 0.1725, 0.203, 0.1175], ["O", "2i", 0.1845, 0.6534, 0.3881], ["O", "2i", 0.1849, 0.1757, 0.5182], ["O", "2i", 0.2192, 0.8287, 0.7875], ["O", "2i", 0.2456, 0.3508, 0.8883], ["O", "2i", 0.2958, 0.826, 0.5342], ["O", "2i", 0.337, 0.7961, 0.1305], ["O", "2i", 0.3489, 0.0055, 0.9206], ["O", "2i", 0.39, 0.3751, 0.5887], ["O", "2i", 0.4022, 0.3348, 0.3491], ["O", "2i", 0.4461, 0.0126, 0.6207], ["O", "2i", 0.4904, 0.6521, 0.9153]]}}, "notes_on_the_results": {"notes": ["Relaxed Ag₆Mo₁₀O₃₃: space group P-1, 49 atoms in the primitive cell, 13.50 Å³ per atom, 5.36 g/cm³", "Neighbours: Ag1 and Ag2 have 5 O at 2.31 to 2.51 Å. Ag3 has 5 O at 2.26 to 2.45 Å. Mo1 and Mo5 have 6 O (2 at 1.68 to 1.71, 2 at 1.93 to 1.94 and 2 at 2.18 to 2.28 Å, the nearest two 105 to 106° apart) [MoO₆ octahedron, uneven bonds, angles 72 to 106°]. Mo2, Mo3 and Mo4 have 6 O (4 at 1.69 to 1.95 and 2 at 2.21 to 2.36 Å) [MoO₆ octahedron, uneven bonds, angles 73 to 106°]. O1 has 4 Mo (2 at 2.22 and 2 at 2.28 Å). O2 and O16 have 3 Mo (1 at 1.89 to 1.95 and 2 at 2.18 to 2.28 Å) and 1 Ag at 2.35 to 2.46 Å. O3, O7, O10, O14 and O17 have 1 Mo at 1.68 to 1.69 Å and 1 Ag at 2.26 to 2.45 Å (Mo–O–Ag 144 to 158°). O4 and O9 have 2 Mo (1 at 1.70 to 1.71 and 1 at 2.33 to 2.36 Å) (131 to 132° apart). O5 and O13 have 2 Mo at 1.89 to 1.90 Å (113 to 115° apart) and 1 Ag at 2.42 to 2.51 Å. O6, O12 and O15 have 1 Mo at 1.71 Å and 2 Ag at 2.29 to 2.45 Å. O8 and O11 have 3 Mo (2 at 1.93 to 1.94 and 1 at 2.21 Å, the nearest two 149° apart). The shortest Mo–Mo distance is 3.16 Å, Ag–Ag 3.23 Å and Ag–Mo 3.58 Å.", "DFT ends in this structure both from the starting structure and from a learned potential's guess. Those two relaxations were in r²SCAN, from whose result HSEsol went on.", "Formation energy: −1.594 eV per atom, from fcc Ag (space group Fm-3m), bcc Mo (space group Im-3m) and O₂ molecules.", "Magnetism: no moments.", "r²SCAN had relaxed the crystal to 13.31 Å³ per atom.", "Band gap (HSEsol): 3.27 eV, indirect, from Γ to the zone-boundary point k = (0.5, 0, 0). The least direct gap is 3.37 eV, at the zone-boundary point k = (0.5, 0, 0). On this structure r²SCAN's gap is 2.18 eV, and its least direct gap is 2.25 eV. Here k is in the reciprocal axes of the conventional cell."]}, "run_times": {"this_calculation": ["The learned potential PET-MAD, first guess at the structure, which DFT may not use (49 atoms): 22 s on 4 vCPUs (AMD EPYC).", "r²SCAN single point, 5 runs (49 atoms): from 9 s (12 k-points) to 37 s (60 k-points) on 16 vCPUs (AMD EPYC), summing to 2.0 min.", "r²SCAN relaxation, 2 runs (49 atoms, 8 steps): 23 s (12 k-points) and 37 s (18 k-points) on 16 vCPUs.", "HSEsol relaxation, 2 runs (49 atoms, 12 k-points): 12 min (2 steps) and 2.0 h (22 steps) on 32 vCPUs (Intel Xeon).", "r²SCAN single point with band energies, 2 runs (49 atoms, 18 k-points): 24 s (bands at 30 k-points) and 2.9 min (bands at 95 k-points) on 16 vCPUs.", "HSEsol single point with band energies (49 atoms, 18 k-points, bands at 2 k-points): 6.4 min on 32 vCPUs (Intel Xeon).", "Together these used 75 vCPU-hours."]}}